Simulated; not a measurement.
{"formula": "C4H16Cl6N2Ti", "space_group": "Pnnm", "property": "electric field gradients and quadrupole couplings", "method": {"name": "r²SCAN+rVV10", "program": "dft", "known_error": "In our tests on 74 crystals, 83 quadrupole couplings of various elements lay typically 10% from the measured ones, and within 25% four times in five, though small ones can be far off."}, "notes": ["The gradients are for atoms at rest. Vzz is the tensor's principal value of largest size. A coupling is the size of eQVzz/h, for the isotope's tabulated quadrupole moment Q (Stone, IAEA, INDC(NDS)-0833, 2021). A site's number counts its element's sites in the structure's order.", "Our tests had no ²H, and no ¹⁴N in a molecule. Where water or a CH₃, NH₃ or NH₄ group turns, a measured coupling is an average, and can be far smaller.", "The remaining notes are on the crystal's structure and ground state.", "In a crystal of molecules, the gap in r²SCAN+rVV10 was typically 35 to 45% narrower than by G₀W₀ in our tests."], "caution": "Some of these results are doubtful; see the notes after them.", "values": {"sites": {"N": {"Vzz_1e21_V_per_m2": 1.54, "asymmetry": 1.0, "isotope": "14N", "quadrupole_coupling_size_MHz": 0.761, "highest_NQR_line_MHz": 0.76}, "H1": {"Vzz_1e21_V_per_m2": 2.84, "asymmetry": 0.08, "isotope": "2H", "quadrupole_coupling_size_MHz": 0.196, "highest_NQR_line_MHz": 0.151}, "H2": {"Vzz_1e21_V_per_m2": 2.77, "asymmetry": 0.07, "isotope": "2H", "quadrupole_coupling_size_MHz": 0.192, "highest_NQR_line_MHz": 0.147}, "H3": {"Vzz_1e21_V_per_m2": 2.79, "asymmetry": 0.09, "isotope": "2H", "quadrupole_coupling_size_MHz": 0.193, "highest_NQR_line_MHz": 0.149}, "H4": {"Vzz_1e21_V_per_m2": 2.75, "asymmetry": 0.09, "isotope": "2H", "quadrupole_coupling_size_MHz": 0.19, "highest_NQR_line_MHz": 0.146}, "H5": {"Vzz_1e21_V_per_m2": 3.0, "asymmetry": 0.01, "isotope": "2H", "quadrupole_coupling_size_MHz": 0.208, "highest_NQR_line_MHz": 0.156}, "Ti": {"Vzz_1e21_V_per_m2": -0.159, "asymmetry": 0.62, "isotope": "49Ti", "quadrupole_coupling_size_MHz": 0.947, "highest_NQR_line_MHz": 0.195}, "C1": {"Vzz_1e21_V_per_m2": 4.03, "asymmetry": 0.03}, "C2": {"Vzz_1e21_V_per_m2": 4.14, "asymmetry": 0.05}, "Cl1": {"Vzz_1e21_V_per_m2": 8.54, "asymmetry": 0.37, "Vzz_axis": "towards a neighbouring Ti", "isotope": "35Cl", "quadrupole_coupling_size_MHz": 16.9, "highest_NQR_line_MHz": 8.62}, "Cl2": {"Vzz_1e21_V_per_m2": 8.32, "asymmetry": 0.1, "Vzz_axis": "towards a neighbouring Ti", "isotope": "35Cl", "quadrupole_coupling_size_MHz": 16.4, "highest_NQR_line_MHz": 8.23}}}, "structure": {"cell": {"a": 7.136, "b": 14.124, "c": 6.953}, "sites": [["N", "4g", 0.3215, 0.3654, 0], ["H", "4g", 0.0555, 0.4291, 0], ["H", "4g", 0.4339, 0.7168, 0], ["H", "8h", 0.0715, 0.32, 0.1283], ["H", "8h", 0.1284, 0.7333, 0.3725], ["H", "8h", 0.136, 0.9039, 0.3824], ["Ti", "2a", 0, 0, 0], ["C", "4g", 0.1144, 0.3583, 0], ["C", "4g", 0.4157, 0.272, 0], ["Cl", "4g", 0.1734, 0.8584, 0], ["Cl", "8h", 0.1973, 0.0618, 0.2397]], "relaxed_in": "r²SCAN+rVV10", "starting_structure": "a measured one from the Crystallography Open Database"}, "ground_state": {"method": "r²SCAN+rVV10", "program": "dft", "energy_above_hull_meV_per_atom": 60, "magnetic_order": "none"}, "notes_on_the_results": {"notes": ["By Löwdin's projections, Cl1's p orbital along the axis of Vzz holds 1.73 electrons, and the two across it 1.89 each on average; Cl2's p orbital along the axis of Vzz holds 1.74 electrons, and the two across it 1.88 each on average. These counts move charge from anions to cations, so they compare only between sites with like neighbours, and to about 0.03 electron. In our tests an imbalance of under 0.2 electron followed the gradient poorly.", "Where the asymmetry is near 1, Vzz's sign and axis say little."]}, "run_times": {"this_property": ["r²SCAN+rVV10 single point with electric field gradients (58 atoms, 64 k-points): 23 s on 16 vCPUs (AMD EPYC).", "r²SCAN+rVV10 single point (58 atoms, 64 k-points): 28 s on 16 vCPUs (AMD EPYC).", "Together these used 14 vCPU-minutes."]}}